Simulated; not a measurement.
{"film": "amorphous In₂O₃", "defect": "an oxygen vacancy", "method": "Plane-wave PAW DFT in VASP 6.6.1, with the potentials In_d, Ga_d_GW, Zn, O and H, at 450 eV, in a periodic amorphous cell of about 72 metal atoms, made self-consistent at the one k-point (¼, ¼, ¼). Each run begins with a rough one in PBEsol, which in a charged cell gives a BRMIX warning, as it starts from neutral atoms. Every run is a single point at a structure that r²SCAN relaxed in our DFT code, in a cell that a learned potential had quenched. A defect's structure is a minimum from a search about one site. It needn't be the lowest there, nor its charge the stable one. The cell has one defect for about 100 O, and a uniform background cancels any charge. Its O are matched to the perfect film's by the least movement, which also names any vacant site, and a distance from the defect is from the nearest of that site and its H. r²SCAN and LAK are meta-GGAs, and HSE06 is a screened hybrid. A quadrupole coupling, as NMR sees it, is C_Q = eQV_zz/h, where V_zz is the largest principal value in size of the electric field gradient at the nucleus, with the atoms at rest and no spin. η is that tensor's asymmetry, from 0 to 1, and near 1 the sign of C_Q means little. Q is 2.85783 for ²H, −25.58 for ¹⁷O, 772 for ¹¹⁵In, 107 for ⁷¹Ga and 122 for ⁶⁷Zn, in mb (Pyykkö, Mol. Phys. 116, 1328, 2018), the last good to 8%. The cores are frozen, so their polarisation is left out. The atoms described are any H, any hydroxyl's O, the nearest metal to any H on metal and, where electrons are trapped, the nearby metal or pair of metals whose spheres gain most s electrons in r²SCAN. Beside an H, those must also match the metals that hold the electrons in our DFT code. If that leaves no O or no metal, the most changed one is added, which is that within 4 Å whose 1s level the defect moves most, up or down. In, Ga and Zn count as bonded to O within 2.65, 2.35 and 2.5 Å, and to H within 2.45, 2.2 and 2.25, and H to O within 1.3.", "film's_making": "The film is modelled by 7 cubic, periodic and stoichiometric cells of 180 atoms, with no surface and no hydrogen of their own. A learned potential cooled each from a melt, at 30 K/ps from 1,900 to 700 K, at no pressure. Most compositions were cooled more slowly, but those like this one then tend to crystallise. 5 more of this film's cells were dropped for beginning to crystallise. r²SCAN relaxed the cells to zero pressure, though a cube keeps a shear stress of about 1 GPa, and aged them: it put a vacancy (neutral, and +2) or a proton at each O, or a hydride beside each metal atom, relaxed, undid that and relaxed again, and kept any form that was over 0.04 eV lower with no O–O or metal–metal bond. A wider search can still find lower ones. A sputtered or ALD film isn't made so, and its structure may differ.", "known_errors": "Against PySCF's r²SCAN with all electrons in 11 small molecules, the gradients at In, Ga and Zn were on average 10 to 12% too small with the usual potentials, and 2 to 4% with semicore ones, which free the next s and p shells. With either they were about 4% too small at O, and 3% too large at H. In four cells of amorphous InGaZnO₄, semicore potentials raised In's by 10%, Ga's by 9% and Zn's by 4%. No value here is corrected for that. In five defects' cells with the usual potentials, a cutoff of 600 eV or four k-points moved an element's in r²SCAN by under 1% on average. No larger cell was tried, and no second code has repeated a film.", "lab_check": "Against seven measured couplings of Zn, Ga and O in crystalline oxides and hydroxides, r²SCAN's median miss was 20%, which misses our bar of 15%, LAK's 20% and HSE06's 18%. r²SCAN's were 20 to 26% too small at three Ga, 43% at the one Zn, and up to 17% too large at three O. With semicore potentials, which we tried afterwards, its median miss was 18%. We found none at In or H, or in a film.", "series": "Quadrupole couplings: oxygen vacancies in amorphous In₂O₃", "cell": {"name": "cell 6, site 127", "atoms_with_no_defect": "In72 O108", "side_Å": 13.45, "film's_density_g/cm³": 6.77}, "charge": "+2", "metals_about_the_vacant_site_in_the_perfect_film": "In3", "atoms_within_4_Å_of_the_defect_or_described_below,_by_their_numbers_in_this_cell,_xyz_in_Å": "the vacant site: 0.00 0.00 0.00; In 47: -1.92 -0.71 0.60; In 8: 0.12 2.13 0.66; O 118: -1.80 1.35 1.03; In 34: 2.48 -0.39 -0.19; O 133: -1.10 -2.16 -0.68; O 172: 2.09 1.52 0.59; O 139: -0.76 -1.82 2.00; O 117: 2.07 0.32 -2.12; O 83: 0.07 2.83 -1.27; O 137: 1.90 -2.42 -0.46; O 164: 2.37 -1.12 1.95; In 35: 0.12 -3.38 0.44; O 178: -3.48 -1.02 -0.80; In 70: 1.72 2.31 -2.41; In 51: 0.95 -2.01 3.26", "nuclei": [{"nucleus": "¹⁷O of atom 172", "is": "the most changed O within 4 Å", "neighbours_(and_how_many_O_each_metal_has)": "In at 2.06 Å (4 O), In at 2.10 Å (5 O), In at 2.21 Å (6 O)", "from_the_defect_Å": 2.65, "in_the_perfect_film": "In at 2.12 Å (6 O), In at 2.14 Å (6 O), In at 2.16 Å (5 O)", "moved_from_there_Å": 0.2, "in_the_perfect_film_in_r²SCAN": {"C_Q_MHz": 4.11, "η": 0.22}, "C_Q_MHz": {"r²SCAN": 5.97, "LAK": 5.58, "HSE06": 6.22}, "η": {"r²SCAN": 0.29, "LAK": 0.31, "HSE06": 0.3}}, {"nucleus": "¹¹⁵In of atom 8", "is": "the most changed metal within 4 Å", "neighbours": "O at 2.05, 2.06, 2.07 and 2.11 Å; nearest metal In at 3.32 Å", "from_the_defect_Å": 2.23, "in_the_perfect_film": "O at 2.05, 2.09, 2.10, 2.16 and 2.32 Å; nearest metal In at 3.17 Å", "moved_from_there_Å": 0.22, "in_the_perfect_film_in_r²SCAN": {"C_Q_MHz": -189, "η": 0.3}, "C_Q_MHz": {"r²SCAN": 320, "LAK": 315, "HSE06": 337}, "η": {"r²SCAN": 0.38, "LAK": 0.37, "HSE06": 0.39}}], "other_atoms_within_4_Å": {"columns": "the atom (and its neighbours), its distance from the defect in Å, C_Q in MHz in the perfect film in r²SCAN, the same here in r²SCAN, LAK and HSE06, and η here in r²SCAN", "rows": ["In 47 (5 O, was 6 O) 2.13 -252 190 188 200 0.49", "O 118 (In4) 2.48 -1.93 3.39 3.03 3.65 0.34", "In 34 (5 O, was 6 O) 2.52 136 276 272 293 0.58", "O 133 (In3, was In4) 2.52 2.82 4.26 3.89 4.57 0.35", "O 139 (In4) 2.81 2.13 2.31 2.04 2.52 0.06", "O 117 (In3) 2.98 6.08 5.56 5.00 5.88 0.37", "O 83 (In3) 3.11 5.03 5.04 4.57 5.33 0.24", "O 137 (In4) 3.11 1.45 1.50 1.33 1.61 0.72", "O 164 (In4) 3.26 -2.28 -2.40 -2.28 -2.54 0.33", "In 35 (6 O) 3.41 182 203 202 215 0.89", "O 178 (In4) 3.71 2.14 1.68 1.45 1.82 0.88", "In 70 (4 O) 3.76 176 -108 -108 -114 0.69", "In 51 (6 O) 3.95 155 162 160 171 0.88"]}, "run_times": ["r²SCAN ground state, with core levels and field gradients, in VASP, 2 runs (179 to 180 atoms): 550 to 709 s each on 16 vCPUs (AMD EPYC).", "LAK ground state, with core levels and field gradients, in VASP (179 atoms): 684 s on 16 vCPUs (Intel Xeon).", "HSE06 ground state, with core levels and field gradients, in VASP (179 atoms): 2,848 s on 16 vCPUs (Intel Xeon)."]}